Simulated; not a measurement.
{"formula": "AgMg2NpO6", "space_group": "R3", "property": "relaxed structure and formation energy", "method": {"name": "r²SCAN", "program": "dft", "known_error": "On compounds of Pa to Cm in our tests, with or without rVV10, it missed over 50 measured formation enthalpies by 0.07 to 0.08 eV per atom and 147 volumes by 2.2% on average."}, "notes": ["A learned potential took the relaxation's first steps, and DFT finished it. No distortion of lower symmetry was looked for, except any that an order of spins or orbitals brings, so the crystal may be unstable against one.", "The values with spin–orbit coupling rest on a further run, with no atom moved. All the others leave it out. With Pa to Cm we haven't tested the coupling's effect on the formation energy against measurement, and it can differ much between functionals and between programs.", "The hull is built from a list of measured and predicted phases of these elements, in the same method. Most of those were relaxed by a learned potential and then loosely by DFT, which in a few left the potential's cell as it was.", "In our tests the cohesive energies of 22 transition metals missed by 0.4 eV per atom on average, and a compound carries its elements' errors in proportion.", "In our tests the cohesive energies of Th to Cm missed by up to 1 eV per atom.", "A label such as Mg1 counts that element's sites, in the structure's order.", "The formation energy is relative to fcc Ag, hcp Mg, α-Np and O₂ molecules.", "Our list of phases has no other structure of this formula, so none was compared.", "Neptunium has no stable isotope, so this crystal is radioactive.", "Where empty 5f levels set the gap, that in r²SCAN can be far narrower than a hybrid functional's, and we haven't tested it against measurement.", "With spin–orbit coupling a gap in r²SCAN is usually too narrow, so it needn't be nearer the real one than the gap without."], "caution": "Some of these results are doubtful; see the notes after them.", "structure": {"cell": {"a": 5.402, "c": 14.611}, "sites": [["Ag", "3a", 0, 0, 0], ["Mg", "3a", 0, 0, 0.2087], ["Mg", "3a", 0, 0, 0.7267], ["Np", "3a", 0, 0, 0.5223], ["O", "9b", 0.0049, 0.3406, 0.7898], ["O", "9b", 0.0764, 0.7155, 0.2781]], "relaxed_in": "r²SCAN", "before_relaxation": {"source": "a calculated one from the Alexandria database", "space_group": "R3", "cell": {"a": 5.458, "c": 14.833}, "sites": [["Ag", "3a", 0, 0, 0], ["Mg", "3a", 0, 0, 0.2075], ["Mg", "3a", 0, 0, 0.7256], ["Np", "3a", 0, 0, 0.5213], ["O", "9b", 0.0021, 0.3394, 0.7887], ["O", "9b", 0.0752, 0.7136, 0.2763]]}}, "values": {"formation_energy_eV_per_atom": -2.354, "energy_above_hull_meV_per_atom": 93, "cohesive_energy_eV_per_atom": 5.12, "band_gap_eV": 0.62, "gap_is_direct": false, "least_direct_gap_eV": 0.67, "density_g_per_cm3": 6.6, "volume_Å3_per_atom": 12.31, "magnetic_order": "none", "formation_energy_with_spin_orbit_eV_per_atom": -2.393, "band_gap_with_spin_orbit_eV": 0.45, "least_direct_gap_with_spin_orbit_eV": 0.48, "dimensions_of_bonding": 3, "is_polar": true, "nearest_neighbours_Å": {"Np–O": 2.01, "Mg–O": 2.05, "Ag–O": 2.29}, "neighbours": {"Ag": "6 O (3 at 2.29 and 3 at 2.52 Å) [AgO₆ octahedron, uneven bonds, angles 75 to 108°]", "Mg1": "6 O (3 at 2.05 and 3 at 2.17 Å) [MgO₆ octahedron, angles 79 to 98°]", "Mg2": "6 O (3 at 2.05 and 3 at 2.28 Å) [MgO₆ octahedron, uneven bonds, angles 71 to 101°]", "Np": "6 O (3 at 2.01 and 3 at 2.05 Å) [NpO₆ octahedron, angles 83 to 100°]", "O1": "2 Mg at 2.05 and 2.17 Å, 1 Np at 2.05 Å and 1 Ag at 2.52 Å", "O2": "1 Np at 2.01 Å, 2 Mg at 2.05 and 2.28 Å and 1 Ag at 2.29 Å"}, "shortest_distances_of_other_pairs_Å": {"Mg–Np": 2.99, "Ag–Mg": 3.05, "Ag–Np": 3.77, "Mg–Mg": 3.8}, "lowest_mixture_of_other_formulas": [{"formula": "MgNpO4", "space_group": "Cmmm", "share_of_atoms": 0.6, "formation_energy_eV_per_atom": -3.034, "structure_is_by_analogy": true}, {"formula": "AgO", "space_group": "P2_1/c", "share_of_atoms": 0.2, "formation_energy_eV_per_atom": -0.156, "structure_is_from": "the Materials Project"}, {"formula": "MgO", "space_group": "Fm-3m", "share_of_atoms": 0.2, "formation_energy_eV_per_atom": -2.973, "structure_is_from": "the Materials Project"}], "energy_above_that_mixture_meV_per_atom": 93}, "notes_on_the_results": {"notes": ["With a gap as narrow as this crystal's, r²SCAN can put the wrong valley lowest, as it does in Ge.", "Through its 6 O, Ag shares a face with 1 Mg, edges with 3 Mg, and corners with 3 Mg and 6 Np. Through its 6 O, Mg1 shares a face with 1 Ag, edges with 3 Np, and corners with 3 Ag and 6 Mg (Mg–O–Mg 129 to 145°). Through its 6 O, Mg2 shares a face with 1 Np, edges with 3 Ag, and corners with 6 Mg (Mg–O–Mg 129 to 145°) and 3 Np. Through its 6 O, Np shares a face with 1 Mg, edges with 3 Mg, and corners with 6 Ag and 3 Mg.", "No moments survive from a start with parallel spins.", "The band gap is indirect, from a point near k = (0.51, −0.2, 0.72) to Γ. The least direct gap lies at the zone-boundary point k = (0.5, 0, 0.5). Here k is in the reciprocal axes of the conventional cell.", "Spin–orbit coupling changes the gap by at most a third, and on average narrows the direct gaps by under a third of the least one, so the bands are taken not to be inverted by it."]}, "run_times": {"relaxation_and_ground_state": ["The learned potential PET-OMat, first guess at the structure, which DFT may not use (10 atoms): 10 s on 4 vCPUs (Intel Xeon).", "r²SCAN single point, 4 runs (10 atoms): from 8 s (100 k-points) to 34 s (98 k-points, spin-polarised) on 4 vCPUs, summing to 96 s.", "r²SCAN single point (10 atoms, 98 k-points, spin-polarised): 22 s on 16 vCPUs (Intel Xeon).", "r²SCAN relaxation (10 atoms, 162 k-points, 7 steps): 26 s on 16 vCPUs (Intel Xeon).", "r²SCAN single point with band energies (10 atoms, 6×6×6 k-mesh, bands at 173 k-points): 16 s on 16 vCPUs (Intel Xeon).", "r²SCAN single point with band energies (10 atoms, 6×6×6 k-mesh, bands at 25 k-points): 20 s on 4 vCPUs (Intel Xeon).", "r²SCAN+SOC single point with band energies, 2 runs (10 atoms, 100 k-points): 10 s (bands at 11 k-points) and 68 s (with a search for the band edges over many further k-points) on 16 vCPUs.", "Together these used 46 vCPU-minutes."]}}